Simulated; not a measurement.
{"formula": "C20H12B2Br2", "space_group": "P2_1/c", "property": "orbital make-up of the electronic states", "method": {"name": "r²SCAN+rVV10, with Löwdin's projections of the states", "program": "our DFT code", "known_error": "In our tests on 61 crystals, our DFT code and VASP agreed within 0.05 eV on a centre and 1 point on a share nine times in ten, but another choice of orbitals often changes a share by 10 to 60% of itself, and typically moves a centre by 0.1 eV, or by 0.3 for an early metal's d and 0.7 for a metal's p."}, "notes": ["Our DFT code projects the states on free atoms' orbitals, made orthogonal by Löwdin's method, and our own script averages over energy, so counts and shares are approximate.", "A shell's centre is the mean energy of the middle 80% of its filled states, over all its element's atoms, and its marks are the means around their 10% and 90% points. Its count includes its share of the bonds, so a formally empty shell has one too.", "Energies are from the valence-band top, and states are counted down to −12 eV, or −17 for C 2p, B 2p and Br 4p. A shell may have gaps between its marks, so its centre is a mean and needn't be a level. Weight in a distant band can pull a mark far out, and the centre too.", "The shares of the highest filled and the lowest empty state are means over any states that are degenerate with them. Those within 0.3 eV can differ, since a flatter band nearby can outweigh that state.", "The rest of the states lies in shells that aren't named, such as most elements' outer s, or in no orbital, as between the atoms.", "These states are calculated without spin–orbit coupling, which would split Br 4p.", "The remaining notes are on the crystal's structure and ground state.", "In a crystal of molecules, the gap in r²SCAN+rVV10 was typically 35 to 45% narrower than by G₀W₀ in our tests."], "values": {"filled_shells": {"C 2p": {"electrons_per_atom": 3.1, "centre_eV": null, "lower_mark_eV": null, "upper_mark_eV": -1.2}, "H 1s": {"electrons_per_atom": 0.7, "centre_eV": -5.83, "lower_mark_eV": -9.8, "upper_mark_eV": -2.9}, "B 2p": {"electrons_per_atom": 2.0, "centre_eV": null, "lower_mark_eV": null, "upper_mark_eV": -2.0}, "Br 4p": {"electrons_per_atom": 5.2, "centre_eV": -2.35, "lower_mark_eV": -5.0, "upper_mark_eV": -1.2}}, "shares_within_0.3_eV_of_the_valence_band_top_percent": {"C 2p": 94, "Br 4p": 4, "B 2p": 1, "the rest": 1}, "shares_within_0.3_eV_of_the_conduction_band_bottom_percent": {"C 2p": 56, "B 2p": 35, "Br 4p": 6, "the rest": 2}, "shares_of_the_highest_filled_state_percent": {"C 2p": 96, "Br 4p": 3, "the rest": 1}, "shares_of_the_lowest_empty_state_percent": {"C 2p": 56, "B 2p": 35, "Br 4p": 6, "the rest": 3}}, "structure": {"cell": {"a": 3.881, "b": 18.801, "c": 10.548, "beta": 92.49}, "sites": [["C", "4e", 0.045, 0.1361, 0.2742], ["C", "4e", 0.0641, 0.094, 0.0552], ["C", "4e", 0.1157, 0.6533, 0.4855], ["C", "4e", 0.1391, 0.6964, 0.2706], ["C", "4e", 0.1339, 0.1259, 0.4041], ["C", "4e", 0.1457, 0.0835, 0.1855], ["C", "4e", 0.2191, 0.7047, 0.3979], ["C", "4e", 0.3094, 0.0663, 0.4486], ["C", "4e", 0.3227, 0.0226, 0.2315], ["C", "4e", 0.4036, 0.0121, 0.3591], ["H", "4e", 0.059, 0.1666, 0.4706], ["H", "4e", 0.1473, 0.0549, 0.9872], ["H", "4e", 0.1815, 0.6599, 0.5857], ["H", "4e", 0.2191, 0.7359, 0.2029], ["H", "4e", 0.3654, 0.7509, 0.4306], ["H", "4e", 0.3941, 0.5175, 0.6632], ["B", "4e", 0.4082, 0.0549, 0.5903], ["Br", "4e", 0.2974, 0.13, 0.7098]], "relaxed_in": "r²SCAN+rVV10", "starting_structure": "a measured one from the Crystallography Open Database"}, "ground_state": {"method": "r²SCAN+rVV10", "program": "our DFT code", "energy_above_hull_meV_per_atom": 128, "magnetic_order": "none"}, "notes_on_the_results": {"notes": ["Part of C 2p lies far down, among the s bands, which pull its lower mark down to −11.6 eV, and can pull its centre too, which comes out at −5.16 eV, so neither is given as a value.", "Part of B 2p lies far down, among the s bands, which pull its lower mark down to −14.4 eV, and can pull its centre too, which comes out at −5.30 eV, so neither is given as a value."]}, "run_times": {"this_property": ["Our DFT code, r²SCAN+rVV10 single point with density of states (72 atoms, 63 k-points, 252-point k-mesh for the density of states): 2.1 min on 16 vCPUs (AMD EPYC)."]}}